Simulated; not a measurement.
{"formula": "Mg2PN3", "space_group": "Cmc2_1", "property": "phonon-limited carrier mobility", "of": {"carriers": "electrons"}, "method": {"name": "Iterated Boltzmann equation with all phonons and electron–phonon matrix elements in PBEsol at the structure given, dipoles and quadrupoles included, on bands that our own script fitted to HSE06's, without spin–orbit coupling", "program": "ABINIT 10.8.3, and our DFT code for HSE06's bands", "known_error": "It leaves out defects, dopants and two-phonon scattering, and in our tests on ten mobilities it gave 0.7 to 3.2 times the measured value, and typically 1.7 times. Those tests didn't give the force constants the widened gap's screening."}, "notes": ["The conductivity mass is the harmonic mean over three axes.", "Values without an axis are means over directions.", "The acoustic phonons' share is that of the resistivity's mean over directions, on the coarser mesh of wavevectors.", "The remaining notes are on the crystal's structure and ground state.", "The gap in r²SCAN is typically 20 to 30% too narrow, by our tests."], "caution": "Some of these results are doubtful; see the notes after them.", "structure": {"cell": {"a": 9.724, "b": 5.653, "c": 4.707}, "sites": [["Mg", "8b", 0.1633, 0.1662, 0], ["P", "4a", 0, 0.338, 0.4778], ["N", "4a", 0, 0.3901, 0.1233], ["N", "8b", 0.1405, 0.1969, 0.5496]], "relaxed_in": "r²SCAN", "starting_structure": "a calculated one from the Materials Project"}, "values": {"drift_mobility_300K_cm2_per_V_s": 170, "drift_mobility_by_axis_300K_cm2_per_V_s": {"a": 190, "b": 210, "c": 110}, "weighted_mobility_300K_cm2_per_V_s": 43, "diffusion_coefficient_300K_cm2_per_s": 4.4, "momentum_relaxation_time_300K_fs": 39, "acoustic_branches_share_of_resistance_to_nearest_5_percent": 35, "conductivity_mass_300K_in_electron_masses": 0.41, "conductivity_mass_by_axis_300K_in_electron_masses": {"a": 0.4, "b": 0.38, "c": 0.45}, "density_of_states_mass_of_all_valleys_300K_in_electron_masses": 0.4, "effective_density_of_states_300K_1e19_per_cm3": 0.64, "modelled_seebeck_coefficient_at_1e18_per_cm3_300K_microvolt_per_K": -330, "modelled_highest_power_factor_300K_microwatt_per_cm_K2": 5.2, "electronic_permittivity": 3.8, "static_permittivity": 9.3, "highest_phonon_energy_meV": 140}, "ground_state": {"method": "r²SCAN", "program": "our DFT code", "energy_above_hull_meV_per_atom": 0, "magnetic_order": "none"}, "notes_on_the_results": {"notes": ["The electrons lie in one valley at Γ. The band's next minimum is 0.25 eV further from the gap, in four valleys near k = (1, 0.31, 0.33) in the cell's reciprocal vectors. The valleys' places and number are PBEsol's.", "The permittivities are PBEsol's, with its gap widened by 1.42 eV, as much as HSE06 widens it between PBEsol's edges. 1/ε∞ − 1/ε₀, together with the polar phonons' energy, sets how strongly those of long wavelength scatter. At shorter wavelengths the scattering keeps more of PBEsol's own screening.", "The long-range part of PBEsol's force constants is given the same widened gap's screening, by our own script. That is approximate, since its reach in wavevector (0.25 Å⁻¹) is our own choice. It stiffens the polar phonons further from Γ than their fields are strengthened, which can leave the mobility a little too high.", "The Seebeck coefficient and the power factor are from a model with these carriers alone, in which the conductivity is a power of the energy, fitted to the Boltzmann equation's solution. The power factor is the highest within the doping that the model covers, at about 8 × 10¹⁸ per cm³. The model leaves out scattering by dopants, screening by their carriers, and phonon drag. In our tests on 19 samples of seven crystals, within the doping that it covers, it gave 0.3 to 1.4 times the measured Seebeck coefficients, and typically 0.8 times. It gave 1.2 to 6 times four measured power factors. Whether a crystal with so wide a gap can be doped that far isn't calculated. With a third as many wavevectors the power factor is 17% higher.", "With PBEsol's own bands (conductivity mass 0.42 mₑ) and electronic permittivity (4.3), the mobility would be about the same. With a third as many wavevectors for the carriers, the mobility is 20% higher, so a finer mesh would probably lower it further. That is for the mean. The coarser mesh gives 230 along a, 250 along b and 130 along c."]}, "run_times": {"this_property": ["ABINIT, PBEsol search for band valleys with its ground state (12 atoms): 9.2 min on 32 vCPUs (AMD EPYC).", "ABINIT, PBEsol DFPT electron–phonon coupling with its ground state and iterative Boltzmann mobilities, 2 runs (12 atoms, 36-point q-mesh, k-meshes up to 42×42×40 near the band edge): 4.2 h each on 60 vCPUs (AMD EPYC).", "Of the other, which is a whole calculation too, this record uses only the comparison on PBEsol's own bands."]}}